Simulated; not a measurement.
{"formula": "C21H15NS", "space_group": "P-1", "property": "effective masses", "method": {"name": "r²SCAN+rVV10 without spin–orbit coupling or phonons, as the bare bands' conductivity masses, averaged over each edge's carriers at 300 K", "program": "The DFT code and BoltzTraP2 26.3.1"}, "notes": ["A carrier's mass is the harmonic mean over directions.", "The distance to the next band is the least at one k-point, among the states within 0.1 eV of the edge.", "A density-of-states mass gives the effective density of states at 300 K, and can lie under the conductivity mass where a band isn't parabolic.", "Coordinates of k are in the reciprocal axes of the conventional cell.", "The remaining notes are on the crystal's structure and ground state.", "In a crystal of molecules, the gap in r²SCAN+rVV10 was typically 35 to 45% narrower than by G₀W₀ in our tests."], "caution": "Some of these results are doubtful; see the notes after them.", "structure": {"cell": {"a": 6.099, "b": 11.811, "c": 11.62, "alpha": 109.08, "beta": 96.61, "gamma": 104.21}, "sites": [["C", "2i", 0.001, 0.1743, 0.184], ["C", "2i", 0.019, 0.7888, 0.4669], ["C", "2i", 0.0285, 0.6666, 0.4403], ["C", "2i", 0.0637, 0.0647, 0.1685], ["C", "2i", 0.0837, 0.4081, 0.2886], ["C", "2i", 0.1246, 0.5957, 0.7866], ["C", "2i", 0.1414, 0.2907, 0.2718], ["C", "2i", 0.14, 0.3268, 0.8989], ["C", "2i", 0.1821, 0.8751, 0.4382], ["C", "2i", 0.2054, 0.6291, 0.3856], ["C", "2i", 0.232, 0.4133, 0.0202], ["C", "2i", 0.2676, 0.0706, 0.2387], ["C", "2i", 0.2409, 0.233, 0.8501], ["C", "2i", 0.2787, 0.6981, 0.8778], ["C", "2i", 0.3575, 0.8382, 0.3836], ["C", "2i", 0.3487, 0.2937, 0.3412], ["C", "2i", 0.3709, 0.7173, 0.3588], ["C", "2i", 0.412, 0.1858, 0.3249], ["C", "2i", 0.4198, 0.4049, 0.0927], ["C", "2i", 0.43, 0.2247, 0.9222], ["C", "2i", 0.4784, 0.6898, 0.9552], ["H", "2i", -0.0095, 0.3315, 0.8423], ["H", "2i", 0.0477, 0.0243, 0.8997], ["H", "2i", 0.0983, 0.4, 0.5364], ["H", "2i", 0.1175, 0.1839, 0.4895], ["H", "2i", 0.1533, 0.5059, 0.7744], ["H", "2i", 0.1736, 0.9701, 0.4581], ["H", "2i", 0.1565, 0.4876, 0.0594], ["H", "2i", 0.1708, 0.1658, 0.7556], ["H", "2i", 0.3142, -0.0149, 0.2254], ["H", "2i", 0.4873, 0.905, 0.3622], ["H", "2i", 0.4588, 0.3837, 0.4084], ["H", "2i", 0.426, 0.8091, 0.6214], ["H", "2i", 0.51, 0.6891, 0.3186], ["H", "2i", 0.4838, 0.47, 0.1883], ["H", "2i", 0.4912, 0.848, 0.1174], ["N", "2i", 0.2358, 0.5119, 0.365], ["S", "2i", 0.2557, 0.848, 0.9149]], "relaxed_in": "r²SCAN+rVV10", "starting_structure": "a measured one from the Crystallography Open Database"}, "values": {"electron_mass_mₑ": 3.3, "electron_masses_by_direction_mₑ": {"at 2° from a": 1.5, "at 15° from b": 5.3, "at 3° from the normal to the ab plane": 24}, "electron_density_of_states_mass_mₑ": 3.5, "effective_density_of_conduction_states_at_300_K_per_cm3": 1.6e+20, "conduction_bottom_at": "zone-boundary point k = (0.5, 0, 0)", "distance_to_the_next_conduction_band_eV": 0.01, "hole_mass_mₑ": 13, "hole_masses_by_direction_mₑ": {"at 17° from the normal to the ac plane": 6.7, "at 15° from [101]": 18, "at 26° from [10−1]": 46}, "hole_density_of_states_mass_mₑ": 8.5, "effective_density_of_valence_states_at_300_K_per_cm3": 6.2e+20, "valence_top_at": "Γ", "distance_to_the_next_valence_band_eV": 0.0}, "ground_state": {"method": "r²SCAN+rVV10", "program": "dft", "energy_above_hull_meV_per_atom": 193, "magnetic_order": "none"}, "notes_on_the_results": {"notes": ["A check of the slopes at some points suggests that the interpolation makes the holes about 8% too heavy.", "The remaining notes are on the crystal's structure and ground state.", "Its volume ends 6% smaller than in the measured structure from which it began. The calculation leaves out thermal and zero-point expansion."], "on_the_method": {"known_error": "We have no test on crystals of molecules or on bands as narrow as its electrons' and holes', whose masses depend strongly on the functional, and whose real carriers often hop as small polarons."}}, "run_times": {"this_property": ["r²SCAN+rVV10 single point with band energies, 6 runs (76 atoms, 16 k-points): from 14 s (bands at 1 k-point) to 3.7 min (bands at 320 k-points) on 16 vCPUs (Intel Xeon), summing to 8.8 min.", "BoltzTraP2, band interpolation and Boltzmann transport (76 atoms, 5 bands, 421 irreducible k-points): 4 s on 4 vCPUs (AMD EPYC).", "Together these used 2.4 vCPU-hours."]}}